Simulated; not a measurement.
{"film": "amorphous SiO₂ with one OH group to six Si", "guest": "K", "charge": "+1", "method": "Plane-wave PAW DFT in our DFT code, at Γ, in fixed periodic cells with one added atom of the guest. Many starts were proposed by a learned potential, and r²SCAN found every structure here, with a cutoff of 330 eV, coarse grids and a held total spin. Energies are single points at those structures, with a free spin and the program's search for lower electronic states, in r²SCAN, r²SCAN+rVV10 and PBEsol at 570 eV, and in HSE06 and DD-PBE0 at 510 eV. (The cutoffs are smooth, and the program's warnings quote their upper ends, 10% higher.) Another method may prefer another site, spin or path than r²SCAN's. DD-PBE0 is PBE0 with 1/ε∞ of exact exchange, here 0.47. A full shell with a wide gap was tested for a magnetic state only in r²SCAN. There is no spin–orbit coupling, and no thermal or zero-point term. A cell's highest filled and lowest empty Kohn–Sham levels are given where they lie at the guest, shifted for its images, which can put them outside the gap.", "cells": "The film is modelled by 5 periodic cells, with no surface, which were chosen from 12 for a low energy and a wide gap. Each was built from chosen groups, with no dangling bond, by Wooten, Winer and Weaire's bond switching on our own rough springs, at a chosen 2.15 g/cm³, so its chemistry is assumed, and a deposited film has more defects. The learned potential PET-MAD-S 1.6 then relaxed each, with or without a brief anneal, and kept whichever of 60 or more local disturbances lowered it, and r²SCAN+rVV10 relaxed it to zero stress. This record uses 3 of them.", "check_against_measurements": "This film and charge haven't been checked. In the method's main check, which it missed, singly charged ions' barriers in SiO₂ and As₂Se₃ were about a quarter too low. Six looser comparisons were from 56% too low to 31% too high, and four disputed or doubtful measurements were missed by factors of 2 to 9.", "known_errors": "Cells' barriers scatter by a median 21% of their mean. A missed chain leaves a barrier too high, and a missed site too low. Searched twice as hard from another seed, 11 barriers under 2.8 eV moved by a mean of 7% (37% at worst). Higher ones are usually too high: 11 moved by a mean of 12% (39% at worst), mostly downwards. The RPA, at r²SCAN's structures, differed from 113 full shells' barriers by a mean of 4%, and VASP's r²SCAN from 14 barriers by 1%. In cells four times as large, 9 barriers at charge +1 moved by a mean of 1.4%, and 3 other saddles weren't found again. Real films have rarer and deeper traps, and other defects, than a few small cells do.", "film_alone": {"atoms_in_a_cell": {"Si": 36, "O": 75, "H": 6}, "density_g_per_cm3": 2.2, "r²SCAN_permittivity_at_Γ_as_a_median_of_three_cells": {"static": 3.94, "optical": 2.13}, "gap_at_Γ_eV": {"r²SCAN": 6.36, "r²SCAN+rVV10": 6.23, "PBEsol": 5.64, "HSE06": 7.5, "DD-PBE0": 10.59}}, "definitions": "A cell's barrier is the highest top on the lowest chain of hops found that takes the guest from its lowest site to a site at least 10 Å away, and counts from the lowest site. The search, in r²SCAN, pulled the guest from the low sites in many directions, ran elastic bands between some of them, converged the saddles that mattered, and relaxed to both sides of each. The other methods were run only at the first site and r²SCAN's one or two highest tops, so they can miss their own highest. It's that atom's own barrier, with no field and no other defect. The charge is the whole cell's, and the barrier has no correction for its images. The film's strain energy is that of its atoms as they stand, with the guest taken away, over the untouched film. Its lasting change compares the last site with the first, each emptied and relaxed. Two of the film's atoms count as bonded up to 0.33 Å over their covalent radii's sum, unless both are Si, Ge, B or P and they share two or more N, O or C neighbours. A bond is listed as broken or made only if their distance also changes by over 0.5 Å, and a metal's contacts with metals, Si or Ge aren't listed.", "this_charge's_mean_energy_over_the_stablest_at_mid-gap_eV": {"r²SCAN": 0.0, "HSE06": 0.0}, "mean_barrier_eV": {"r²SCAN": 0.85, "r²SCAN+rVV10": 0.84, "PBEsol": 0.78, "HSE06": 0.89, "DD-PBE0": 0.89}, "methods_spread_percent_of_r²SCAN's": 13, "methods_agree_on_the_cells'_order": true, "rates": {"about": "log₁₀ of the rate a second of such a move, from each method's mean barrier, with an assumed prefactor of 10¹³ a second, no field, and the film and the charge unchanged. An error of 0.2 eV is 1.5 powers of ten at 400 °C.", "100 °C": {"r²SCAN": 1.5, "r²SCAN+rVV10": 1.7, "PBEsol": 2.5, "HSE06": 1.0, "DD-PBE0": 1.0, "r²SCAN's_slowest_and_fastest_cells": [-6.1, 5.7]}, "400 °C": {"r²SCAN": 6.6, "r²SCAN+rVV10": 6.7, "PBEsol": 7.2, "HSE06": 6.3, "DD-PBE0": 6.3, "r²SCAN's_slowest_and_fastest_cells": [2.4, 9.0]}}, "by_cell": {"cell 1": {"search": "211 pulls and 7 bands met 25 sites and 7 converged saddles, in 4,283 force calls, of which the last 3,665 gained little or nothing.", "barrier_eV": {"r²SCAN": 0.54, "r²SCAN+rVV10": 0.55, "PBEsol": 0.45, "HSE06": 0.52, "DD-PBE0": 0.55, "RPA on r²SCAN's orbitals, at Γ only, with a screening cutoff of 400 eV": 0.55}, "r²SCAN": {"lowest_site": {"film's_bonds_changed": "none", "neighbours_Å": "O 2.74, O 2.79, O 2.81, O 3.00, O 3.04, O 3.04, O 3.18", "guest's_Bader_charge_e": 0.91, "cell's_moment_μB": 0, "film's_strain_energy_eV": 0.4, "atoms_within_3.6_Å_of_the_guest_xyz": "O 2.06 0.27 1.78; O -0.29 -1.72 2.18; O 1.47 -2.29 -0.69; O -0.95 2.05 -1.97; O -1.86 0.70 2.30; O 0.99 2.85 -0.41; H 0.10 -1.13 2.84; H 1.75 0.96 2.40; O -1.06 -2.88 -0.85; O -3.40 0.44 0.20; Si -0.44 3.31 -1.07; H -1.85 1.65 2.52"}, "highest_top": {"distance_from_the_lowest_site_Å": 8.5, "film's_bonds_changed_since_then": "none", "neighbours_Å": "O 2.58, O 2.81, O 2.83, O 2.88, O 3.07", "guest's_Bader_charge_e": 0.92, "cell's_moment_μB": 0, "film's_strain_energy_eV": 0.34, "atoms_within_3.6_Å_of_the_guest_xyz": "O 0.74 2.37 -0.67; O -1.70 -1.82 -1.30; O 0.21 -2.81 0.14; O 1.02 1.91 1.90; O -1.98 -1.96 1.29; Si -1.39 -2.75 0.00; Si 0.95 3.12 0.79"}, "hops": [{"top_eV": 0.53, "neighbours_at_the_top_Å": "O 2.63, O 2.66, O 2.70, O 3.16", "next_site_eV": 0.41, "neighbours_there_Å": "O 2.72, O 2.77, O 2.77, O 2.88, O 2.95, O 3.15, O 3.17", "guest_moves_Å": 7.7, "film's_largest_move_Å": 0.8, "lesser_sites_passed": 2}, {"top_eV": 0.54, "neighbours_at_the_top_Å": "O 2.58, O 2.81, O 2.83, O 2.88, O 3.07", "next_site_eV": 0.04, "neighbours_there_Å": "O 2.80, O 2.92, O 3.06, O 3.08, O 3.10, O 3.27", "guest_moves_Å": 4.2, "film's_largest_move_Å": 0.6}], "film's_bonds_changed_at_the_end": "none", "lasting_change_in_the_film_eV": 0.0}}, "cell 2": {"search": "187 pulls and 6 bands met 53 sites and 24 converged saddles, in 6,077 force calls, of which the last 3,605 gained little or nothing.", "barrier_eV": {"r²SCAN": 0.61, "r²SCAN+rVV10": 0.58, "PBEsol": 0.59, "HSE06": 0.7, "DD-PBE0": 0.68}, "r²SCAN": {"lowest_site": {"film's_bonds_changed": "none", "neighbours_Å": "O 2.65, O 2.78, O 2.88, O 2.91, O 3.15, O 3.22", "guest's_Bader_charge_e": 0.92, "cell's_moment_μB": 0, "film's_strain_energy_eV": 0.38, "atoms_within_3.6_Å_of_the_guest_xyz": "O 0.56 -0.81 -2.46; O -0.47 -1.52 2.28; H -0.29 -0.51 -2.82; O -2.12 1.55 -1.19; O -1.75 1.97 1.25; O 2.67 1.53 0.67; O -0.07 -3.21 0.25; O -2.46 -1.80 -1.25"}, "highest_top": {"distance_from_the_lowest_site_Å": 10.8, "film's_bonds_changed_since_then": "none", "neighbours_Å": "O 2.46, O 2.56, O 2.76, O 2.79, O 3.09", "guest's_Bader_charge_e": 0.91, "cell's_moment_μB": 0, "film's_strain_energy_eV": 0.59, "atoms_within_3.6_Å_of_the_guest_xyz": "O 2.12 0.10 -1.24; O -1.95 0.51 1.58; O 0.01 -0.70 2.67; O 0.09 0.01 -2.78; O -2.76 1.18 -0.74; H 3.08 0.21 -1.11; Si 1.68 0.32 -2.80; Si -1.46 -0.10 3.00; Si -3.26 0.46 0.62; O -0.21 3.37 0.82"}, "hops": [{"top_eV": 0.51, "neighbours_at_the_top_Å": "O 2.64, O 2.65, O 2.73, O 2.99, O 3.19", "next_site_eV": 0.22, "neighbours_there_Å": "O 2.76, O 2.85, O 2.87, O 2.90, O 2.98, O 3.11", "guest_moves_Å": 3.6, "film's_largest_move_Å": 1.2}, {"top_eV": 0.38, "neighbours_at_the_top_Å": "O 2.66, O 2.68, O 2.76, O 2.85, O 3.21, O 3.27", "next_site_eV": 0.25, "neighbours_there_Å": "O 2.63, O 2.64, O 2.74, O 2.83, O 3.01, O 3.09, O 3.13, O 3.22", "guest_moves_Å": 2.7, "film's_largest_move_Å": 1.7}, {"top_eV": 0.56, "neighbours_at_the_top_Å": "O 2.51, O 2.61, O 2.82, O 2.93", "next_site_eV": 0.16, "neighbours_there_Å": "O 2.79, O 2.80, O 2.90", "guest_moves_Å": 3.8, "film's_largest_move_Å": 1.6, "lesser_sites_passed": 5}, {"top_eV": 0.61, "neighbours_at_the_top_Å": "O 2.46, O 2.56, O 2.76, O 2.79, O 3.09", "next_site_eV": 0.5, "neighbours_there_Å": "O 2.50, O 2.55, O 2.71, O 2.98, O 2.99, O 3.00, O 3.02, O 3.16", "guest_moves_Å": 4.1, "film's_largest_move_Å": 1.4, "lesser_sites_passed": 3}], "film's_bonds_changed_at_the_end": "none", "lasting_change_in_the_film_eV": -0.09}}, "cell 3": {"search": "253 pulls and 6 bands met 67 sites and 25 converged saddles, in 8,714 force calls, of which the last 3,908 gained little or nothing.", "barrier_eV": {"r²SCAN": 1.41, "r²SCAN+rVV10": 1.39, "PBEsol": 1.29, "HSE06": 1.44, "DD-PBE0": 1.45}, "r²SCAN": {"lowest_site": {"film's_bonds_changed": "none", "neighbours_Å": "O 2.68, O 2.71, O 2.85, O 2.86, O 2.94, O 3.11, O 3.18", "guest's_Bader_charge_e": 0.91, "cell's_moment_μB": 0, "film's_strain_energy_eV": 0.31, "atoms_within_3.6_Å_of_the_guest_xyz": "O 2.06 -1.11 1.31; O -1.19 -2.41 -0.34; O -0.99 -1.62 2.11; O 0.25 2.74 -0.79; O -1.66 2.30 0.80; O 2.99 0.87 0.00; O -2.91 0.78 -1.01; H -0.64 -3.00 -0.88; Si -0.39 3.30 0.59; H 2.18 -1.94 1.79; Si -1.53 -2.85 1.19"}, "highest_top": {"distance_from_the_lowest_site_Å": 8.2, "film's_bonds_changed_since_then": "none", "neighbours_Å": "O 2.39, O 2.44, O 2.66, O 2.76, O 3.10, O 3.17", "guest's_Bader_charge_e": 0.88, "cell's_moment_μB": 0, "film's_strain_energy_eV": 0.69, "atoms_within_3.6_Å_of_the_guest_xyz": "O -0.24 -1.71 -1.65; O -0.15 2.43 0.01; O 1.24 -1.07 2.09; O 1.31 1.51 1.90; Si 0.90 0.30 2.90; O 0.48 -3.03 0.47; O 2.24 0.92 -2.04; Si -1.69 -1.39 -2.34; Si 1.04 2.86 1.05; O -1.67 0.17 -2.78; O -0.72 0.31 3.17; Si 0.45 -3.11 -1.16; O -2.85 -1.51 -1.20; H 1.96 1.84 -2.17; Si 0.92 -2.67 2.00; Si -1.59 3.09 -0.42"}, "hops": [{"top_eV": 0.69, "neighbours_at_the_top_Å": "O 2.48, O 2.51, O 2.69, O 2.77", "next_site_eV": 0.09, "neighbours_there_Å": "O 2.69, O 2.76, O 2.83, O 3.04, O 3.04, O 3.15, O 3.28", "guest_moves_Å": 4.6, "film's_largest_move_Å": 0.7, "lesser_sites_passed": 1}, {"top_eV": 0.39, "neighbours_at_the_top_Å": "O 2.72, O 2.80, O 2.95, O 3.13, O 3.16, O 3.28", "next_site_eV": 0.05, "neighbours_there_Å": "O 2.72, O 2.79, O 2.84, O 3.04, O 3.06, O 3.09, O 3.24", "guest_moves_Å": 0.1, "film's_largest_move_Å": 1.4, "lesser_sites_passed": 3}, {"top_eV": 0.51, "neighbours_at_the_top_Å": "O 2.59, O 2.66, O 2.89, O 3.02, O 3.08, O 3.19", "next_site_eV": 0.21, "neighbours_there_Å": "O 2.73, O 2.79, O 2.82, O 2.89, O 2.96, O 3.23, O 3.23", "guest_moves_Å": 3.8, "film's_largest_move_Å": 0.8}, {"top_eV": 1.41, "neighbours_at_the_top_Å": "O 2.39, O 2.44, O 2.66, O 2.76, O 3.10, O 3.17", "next_site_eV": 0.75, "neighbours_there_Å": "O 2.54, O 2.54, O 2.62, O 2.82, O 2.88, O 2.90", "guest_moves_Å": 4.8, "film's_largest_move_Å": 1.2, "lesser_sites_passed": 2}, {"top_eV": 1.08, "neighbours_at_the_top_Å": "O 2.36, O 2.54, O 2.76, O 2.85, O 2.95, O 3.09", "next_site_eV": 0.6, "neighbours_there_Å": "H 2.58, O 2.59, O 2.68, O 2.74, O 2.78, O 2.83, O 2.97, O 3.10", "guest_moves_Å": 3.6, "film's_largest_move_Å": 1.9}, {"top_eV": 0.8, "neighbours_at_the_top_Å": "O 2.55, O 2.62, O 2.69, O 2.97, O 3.01, O 3.06", "next_site_eV": 0.51, "neighbours_there_Å": "O 2.64, O 2.96, O 3.09, O 3.12, O 3.19", "guest_moves_Å": 3.1, "film's_largest_move_Å": 0.9, "lesser_sites_passed": 1}], "film's_bonds_changed_at_the_end": "none", "lasting_change_in_the_film_eV": 0.0}}}, "run_times": ["further relaxations at one charge, in r²SCAN at the searches' cutoff, in our DFT code, 3 runs (118 atoms): 457 to 882 s each on 8 vCPUs (AMD EPYC).", "a stretch of the search for hops, in r²SCAN at the searches' cutoff, in our DFT code, 8 runs (118 atoms): 622 to 7,516 s each on 8 vCPUs (AMD EPYC).", "single points in r²SCAN, with the search for lower states, in our DFT code, 10 runs (117 to 118 atoms): 53 to 463 s each on 8 vCPUs (AMD EPYC, Intel Xeon).", "single points in r²SCAN, then r²SCAN+rVV10, then PBEsol, with the search for lower states, in our DFT code, 8 runs (118 atoms): 81 to 159 s each on 8 vCPUs (AMD EPYC, Intel Xeon).", "single points in HSE06, then DD-PBE0, with the search for lower states, in our DFT code, 8 runs (118 atoms): 14 to 26 s each on one H200.", "relaxations of the film with the guest taken out, in r²SCAN at the searches' cutoff, in our DFT code, 3 runs (117 atoms): 161 to 344 s each on 4 vCPUs (AMD EPYC, Intel Xeon).", "single point with r²SCAN, then the RPA, in our DFT code, 3 runs (118 atoms): 48 to 57 s each on one H200."]}